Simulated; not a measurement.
{"formula": "Hf2Ti4N3S3", "space_group": "C2/c", "property": "band gap", "method": {"name": "HSE06, without phonons or spin–orbit coupling", "program": "dft", "known_error": "In our tests HSE06 closed several narrow gaps, of up to 0.3 eV, and an optical one of 0.75 eV. A zero can also be false where the real crystal has a lower symmetry."}, "notes": ["The calculation keeps the crystal's symmetry, so it could miss a gap that needs orbitals or charges to order, or atoms to pair."], "structure": {"cell": {"a": 9.788, "b": 5.655, "c": 11.74, "beta": 106.14}, "sites": [["Hf", "8f", 0.053, 0.086, 0.8993], ["Ti", "8f", 0.1142, 0.4251, 0.0922], ["Ti", "8f", 0.2151, 0.4119, 0.4079], ["N", "4c", 0.25, 0.25, 0], ["N", "8f", 0.0816, 0.2457, 0.5001], ["S", "4e", 0, 0.5678, 0.25], ["S", "8f", 0.174, 0.0915, 0.2496]], "relaxed_in": "r²SCAN", "starting_structure": "a calculated one from the Open Quantum Materials Database"}, "values": {"band_gap_eV": 0.0}, "ground_state": {"method": "r²SCAN", "program": "dft", "energy_above_hull_meV_per_atom": 83, "band_gap_eV": 0.0, "band_gap_with_spin_orbit_eV": 0.0, "magnetic_order": "none"}, "run_times": {"this_property": ["HSE06 single point with band energies (24 atoms, 50 k-points, bands at 9 k-points): 58 s on 16 vCPUs (AMD EPYC).", "HSE06 single point (24 atoms, 50 k-points): 26 s on 16 vCPUs (AMD EPYC).", "Together these used 22 vCPU-minutes."]}}